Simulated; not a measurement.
{"formula": "PtSe2", "space_group": "P-3m1", "property": "the optical frequencies, with the atoms that move in each", "method": {"name": "lattice dynamics at Γ, starting from the crystal as relaxed in revTPSS", "program": "VASP 6.6.1", "run_in": "revTPSS", "as_run": ["VASP calculated the vibrations at Γ from displacements in revTPSS, for the relaxed crystal."], "in_general": "The harmonic frequencies at the zone centre of the primitive cell are calculated in the ground state's own method and magnetic order, for a metal or an insulator. They leave out the longitudinal shift, anharmonicity and the rest of the zone, so they can't show that a crystal is stable. Against 15 or more crystals' measurements, r²SCAN's and HSE06's highest frequency was typically 2 or 3% off, more if soft. Our DFT code gives the force constants, or VASP the forces on displaced atoms, from which our own scripts take them. The scripts impose the crystal's symmetry and the acoustic sum rule, and find the modes."}, "notes": ["VASP calculated the vibrations at Γ from displacements in revTPSS, for the relaxed crystal."], "structure": {"cell": {"a": 3.733, "c": 5.313}, "sites": [["Pt", "1a", 0, 0, 0], ["Se", "2d", "1/3", "2/3", 0.2438]], "relaxed_in": "revTPSS", "starting_structure": "a measured one from the Crystallography Open Database"}, "values": {"lowest_optical_vibration_at_Γ_in_cm⁻¹": 172, "highest_vibration_at_Γ_without_the_longitudinal_shift_in_cm⁻¹": 223}, "notes_on_the_results": {"notes": ["Optical vibrations at Γ in cm⁻¹, each with the element that has the largest share of its kinetic energy: 172 (×2, 100% Se), 196 (100% Se), 212 (×2, 55% Se), 223 (55% Se).", "Each element's frequency in cm⁻¹, if one of its atoms moved in every primitive cell, all in step, with the other atoms held, as a root mean square over sites and directions: Pt 144 and Se 171. That leaves out the forces between an atom and its own copies, the nearest 3.7 Å away, so an atom that moved alone could be far faster. The root mean square of all the frequencies at Γ, with the three acoustic ones as zero, is 162 cm⁻¹."]}, "run_times": {"this_calculation": ["VASP, revTPSS forces in one displaced cell for Γ phonons, 3 runs (3 atoms, 3,900 k-points): 4.5 to 5.9 min each on 16 vCPUs, summing to 15 min."]}}